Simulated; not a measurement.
{"formula": "TaNbO5", "space_group": "Cc", "property": "Bader charges", "method": {"name": "r²SCAN, with Bader's analysis of the density", "program": "our DFT code", "known_error": "In our tests on over 100 crystals, our DFT code's and VASP's mean charges of an element differed by 0.01 e in the median, and by about 0.3 e at most, in perchlorates, where our DFT code's match a calculation with all the electrons."}, "notes": ["Sites are numbered by element in the order of the structure's list, and are given only where an element's atoms differ by 0.05 e or more.", "A Bader charge is not an oxidation state: in a salt it's usually smaller, and in an alloy it also counts how the atoms share the space.", "Our own script averages the atoms' charges, and gives any maximum of the density on a bond between two like atoms of a non-metal or metalloid to those atoms.", "The values leave out spin–orbit coupling.", "The remaining notes are on the crystal's structure and ground state.", "Another structure of this formula, one from our own calculations in space group P-1, lies 47 meV per atom below the crystal.", "In a wide-gap oxide of Ti, V, Nb, Ta, Mo or W, the gap in r²SCAN is typically 0 to 15% below the measured edge of absorption, by our tests."], "structure": {"cell": {"a": 8.301, "b": 6.425, "c": 7.726, "beta": 117.77}, "sites": [["Ta", "4a", 0, 0.0145, 0], ["Nb", "4a", 0.0032, 0.4426, 0.3179], ["O", "4a", 0.0026, 0.0965, 0.2367], ["O", "4a", 0.0305, 0.2961, 0.9322], ["O", "4a", 0.2405, 0.4505, 0.3386], ["O", "4a", 0.2679, 0.0347, 0.6163], ["O", "4a", 0.4852, 0.2049, 0.0181]], "relaxed_in": "r²SCAN", "starting_structure": "a calculated one from the Alexandria database"}, "values": {"mean_charges_e": {"Ta": 3.07, "Nb": 2.85, "O": -1.19}, "charges_of_unlike_sites_e": {"O1": -1.27, "O2": -1.16, "O3": -1.17, "O4": -1.16, "O5": -1.17}, "mean_basin_volumes_Å3": {"Ta": 9.2, "Nb": 9.9, "O": 14.4}}, "ground_state": {"method": "r²SCAN", "program": "our DFT code", "energy_above_hull_meV_per_atom": 50, "magnetic_order": "none"}, "run_times": {"this_property": ["Our DFT code, r²SCAN single point with Bader charges (14 atoms, 245 k-points): 10 s on 16 vCPUs (AMD EPYC)."]}}